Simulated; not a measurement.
{"material": "RuB₂ on AlN(000-1)", "family": "contacts to nitride semiconductors", "design": {"semiconductor": "AlN", "face": "(000-1)", "contact": "RuB2"}, "name": "RuB₂ on AlN(000-1)", "semiconductor": "AlN", "semiconductor_face": "(000-1)", "contact": "RuB2", "contact_structure": "relaxed from COD 1510818", "contact_space_group": "Pmmn", "spin": "none, so any magnetic order is left out", "terminating_element": null, "segregated_element": null, "method": "Periodic cells of alternating semiconductor and contact, each with two interfaces and its own orientation of the contact, which takes the strain. The learned potential PET-MAD chose each cell's endings and arrangement. Our DFT code then relaxed all but the semiconductor's middle in r²SCAN (PAW, 480 eV). A barrier joins r²SCAN's Fermi level to the bulk's HSE06 band edges through the electrostatic potential in that middle, with spin–orbit coupling in the valence edge. It is the named face's, and the interface energy is the mean of that face's and the opposite one's. The interface energy is against the bulk semiconductor and the strained contact, whose strain energy is the learned potential's, at the chemical potentials given, which are in the middle of any range that is left free, and against the pure element for any added atoms. That with no reservoir has each cell at the potentials that favour it least, of those that the two crystals allow. A relaxation has settled once its forces are under 0.12 eV/Å and the next step promises under 0.03 eV, or once they are under 0.35 eV/Å and two steps have gained under 0.03 eV.", "check_against_measurements": {"summary": "This method failed its comparison with measurements on such contacts. Against published electron barriers of 13 contacts on GaN and AlN, it was 1.16 eV off (root mean square), though studies of n-type and p-type layers differ by more than that among themselves. Within one study, the difference between two contacts was 1.00 eV off, which is worse than the 0.42 eV of predicting none. AlGaN₂, BN, most compounds and interface energies are unchecked. That comparison came before the search was made to favour stoichiometric faces, and a rerun of most of its cases was still worse than predicting none. The calculated gaps of GaN and AlN are 3.15 and 5.61 eV, against a measured 3.43 (Liu et al., MRS Proceedings) and 6.02 (Physical Review B 82, 075208, 2010). So these values are this method's, and aren't known to be a real contact's.", "properties": {}}, "notes": ["on this polar face the barrier is rough, as the potential's slope in the semiconductor's middle is followed in a straight line to the face", "every interface is clean and at 0 K; the search lets the outer 3 to 4 Å of each crystal mix, which for a reactive metal can take up most or all of the contact, as that may be only 11 Å thick", "the search is short and can miss the lowest arrangement, and the barriers have no image lowering or band bending", "the k-mesh is shifted to leave out the zone's centre, so states at a band's very edge aren't sampled; a negative barrier means that the Fermi level lies in the band, and its size is rough", "VASP supplied the band edges' small steps from the k-mesh to the true extrema, and the spin–orbit shift", "in choosing the cells, any more or less N than a stoichiometric face has was priced at whichever end of the semiconductor's range of chemical potentials favours it least", "the search could add or remove outer atoms, so the element that meets the contact needn't be the one that usually ends this face"], "electron_barrier_eV": 1.85, "hole_barrier_eV": 3.75, "hse06_band_gap_eV": 5.61, "interface_energy_J_per_m2": 2.62, "interface_energy_with_no_reservoir_J_per_m2": 2.82, "values_are": "means over the cells", "cells_without_a_result": 0, "barrier_standard_error_eV": 0.22, "barrier_standard_error_is": "from these cells' scatter", "chemical_potentials_against_the_elements_eV": {"Al": -1.63, "N": -1.63, "Ru": -0.47, "B": -0.23}, "cells": [{"contact_face": "(100)", "contact_strains_percent": [0.4, -0.1], "area_angstrom2": 75.2, "formula": "Al81B71N81Ru35", "electron_barrier_eV": 2.07, "hole_barrier_eV": 3.54, "interface_energy_J_per_m2": 2.82, "rough_electron_barrier_at_the_opposite_face_eV": 3.2, "k_mesh": [4, 4, 1], "largest_force_eV_per_angstrom": 0.096, "relaxation_settled": true, "thickest_mixed_layer_angstrom": 0.0, "contact_atoms": 106, "contact_atoms_over_3.6_angstrom_from_the_semiconductors": 72, "structure_from_the_learned_potential": {"lattice_angstrom": [[9.318, 0.0, 0.0], [4.659, 8.069, 0.0], [-3.534, -3.779, 35.799]], "species": ["Ru", "Ru", "Ru", "B", "B", "B", "B", "B", "B", "B", "B", "Ru", "Ru", "B", "B", "B", "B", "B", "B", "B", "B", "Ru", "Ru", "Ru", "Ru", "B", "Ru", "Ru", "B", "B", "B", "B", "B", "B", "Ru", "Al", "Al", "Al", "Al", "Al", "Al", "Al", "Al", "Al", "N", "N", "N", "N", "N", "N", "N", "N", "N", "Al", "Al", "Al", "Al", "Al", "Al", "Al", "Al", "Al", "N", "N", "N", "N", "N", "N", "N", "N", "N", "Al", "Al", "Al", "Al", "Al", "Al", "Al", "Al", "Al", "N", "N", "N", "N", "N", "N", "N", "N", "N", "Al", "Al", "Al", "Al", "Al", "Al", "Al", "Al", "Al", "N", "N", "N", "N", "N", "N", "N", "N", "N", "Al", "Al", "Al", "Al", "Al", "Al", "Al", "Al", "Al", "N", "N", "N", "N", "N", "N", "N", "N", "N", "Al", "Al", "Al", "Al", "Al", "Al", "Al", "Al", "Al", "N", "N", "N", "N", "N", "N", "N", "N", "N", "Al", "Al", "Al", "Al", "Al", "Al", "Al", "Al", "Al", "N", "N", "N", "N", "N", "N", "N", "N", "N", "Al", "Al", "Al", "Al", "Al", "Al", "Al", "Al", "Al", "N", "N", "N", "N", "N", "N", "N", "N", "N", "Al", "Al", "Al", "Al", "Al", "Al", "Al", "Al", "Al", "N", "N", "N", "N", "N", "N", "N", "N", "N", "B", "B", "B", "B", "B", "B", "B", "Ru", "Ru", "Ru", "B", "B", "B", "B", "B", "B", "B", "B", "B", "Ru", "Ru", "Ru", "Ru", "B", "B", "B", "B", "B", "B", "Ru", "Ru", "B", "B", "Ru", "Ru", "B", "B", "B", "B", "B", "B", "B", "B", "Ru", "Ru", "Ru", "Ru", "Ru", "Ru", "Ru", "Ru", "B", "B", "B", "B", "B", "B", "B", "B", "B", "B", "B", "B", "B", "B", "B", "B", "Ru", "Ru", "Ru", "Ru"], "cartesian_positions_angstrom": [[10.334, 7.696, -15.354], [6.846, 5.68, -15.339], [9.148, 1.636, -15.331], [10.386, 3.4, -15.242], [6.895, 1.39, -15.238], [12.465, 7.874, -15.239], [8.992, 5.863, -15.225], [8.072, 7.45, -15.224], [4.58, 5.423, -15.212], [1.98, 1.81, -15.216], [5.486, 3.848, -15.204], [3.329, 3.653, -15.189], [3.422, 1.048, -13.815], [11.739, 6.859, -13.815], [5.646, 1.268, -13.812], [8.301, 4.83, -13.801], [6.822, 7.372, -13.788], [1.257, 0.88, -13.786], [9.21, 3.253, -13.772], [3.34, 5.292, -13.759], [4.735, 2.839, -13.735], [10.453, 4.991, -13.756], [4.581, 7.063, -13.7], [6.901, 3.037, -13.688], [6.782, 5.647, -12.595], [10.583, 3.03, -12.573], [10.265, 7.646, -12.563], [9.003, 1.56, -12.545], [6.886, 1.296, -12.504], [12.389, 7.887, -12.464], [8.034, 7.424, -12.454], [4.623, 5.387, -12.449], [8.926, 5.868, -12.453], [5.46, 3.903, -12.433], [3.318, 3.706, -12.263], [10.755, 2.632, -10.376], [9.282, 0.067, -10.323], [7.805, 2.623, -10.308], [7.799, 8.031, -10.29], [9.293, 5.421, -10.264], [12.428, 5.405, -10.224], [4.686, 2.681, -10.222], [10.875, 8.063, -10.172], [6.27, 5.409, -10.174], [3.066, 3.561, -9.835], [1.578, 0.869, -9.728], [4.66, 6.313, -9.709], [9.294, 3.618, -9.701], [6.245, 3.566, -9.698], [4.65, 0.917, -9.649], [10.882, 6.248, -9.64], [7.747, 0.885, -9.569], [7.8, 6.301, -9.549], [1.559, 0.887, -7.787], [3.093, 3.578, -7.778], [9.309, 3.595, -7.772], [4.663, 6.295, -7.761], [6.229, 3.58, -7.755], [4.651, 0.895, -7.732], [10.864, 6.268, -7.726], [7.764, 0.896, -7.699], [7.779, 6.287, -7.687], [10.869, 2.687, -7.219], [3.117, 5.366, -7.211], [4.652, 2.702, -7.21], [6.203, 5.375, -7.188], [0.014, 0.001, -7.168], [7.771, 2.698, -7.16], [10.86, 8.062, -7.158], [3.101, 0.017, -7.152], [9.327, 5.368, -7.147], [0.008, 0.0, -5.261], [10.87, 2.688, -5.282], [12.429, 5.374, -5.274], [7.761, 8.078, -5.254], [4.657, 2.694, -5.274], [6.207, 5.377, -5.268], [10.868, 8.068, -5.253], [7.768, 2.694, -5.257], [9.323, 5.372, -5.251], [7.766, 0.896, -4.688], [9.323, 3.581, -4.682], [10.877, 6.272, -4.686], [1.551, 0.903, -4.682], [3.103, 3.584, -4.698], [4.657, 6.274, -4.69], [4.658, 0.903, -4.686], [6.208, 3.586, -4.69], [7.762, 6.275, -4.69], [7.765, 0.897, -2.781], [9.318, 3.586, -2.781], [10.871, 6.276, -2.781], [1.553, 0.897, -2.781], [3.106, 3.586, -2.781], [4.659, 6.276, -2.781], [4.659, 0.897, -2.781], [6.212, 3.586, -2.781], [7.765, 6.276, -2.781], [0.0, 0.0, -2.193], [10.871, 2.69, -2.193], [12.424, 5.38, -2.193], [7.765, 8.069, -2.193], [4.659, 2.69, -2.193], [6.212, 5.38, -2.193], [10.871, 8.069, -2.193], [7.765, 2.69, -2.193], [9.318, 5.38, -2.193], [0.0, 0.0, -0.294], [10.871, 2.69, -0.294], [12.424, 5.38, -0.294], [7.765, 8.069, -0.294], [4.659, 2.69, -0.294], [6.212, 5.38, -0.294], [10.871, 8.069, -0.294], [7.765, 2.69, -0.294], [9.318, 5.38, -0.294], [7.765, 0.897, 0.294], [9.318, 3.586, 0.294], [10.871, 6.276, 0.294], [1.553, 0.897, 0.294], [3.106, 3.586, 0.294], [4.659, 6.276, 0.294], [4.659, 0.897, 0.294], [6.212, 3.586, 0.294], [7.765, 6.276, 0.294], [7.765, 0.897, 2.193], [9.318, 3.586, 2.193], [10.871, 6.276, 2.193], [1.553, 0.897, 2.193], [3.106, 3.586, 2.193], [4.659, 6.276, 2.193], [4.659, 0.897, 2.193], [6.212, 3.586, 2.193], [7.765, 6.276, 2.193], [0.0, 0.0, 2.781], [10.871, 2.69, 2.781], [12.424, 5.38, 2.781], [7.765, 8.069, 2.781], [4.659, 2.69, 2.781], [6.212, 5.38, 2.781], [10.871, 8.069, 2.781], [7.765, 2.69, 2.781], [9.318, 5.38, 2.781], [0.004, 0.002, 4.67], [10.874, 2.691, 4.666], [12.421, 5.378, 4.671], [7.768, 8.071, 4.666], [4.659, 2.689, 4.68], [6.213, 5.378, 4.669], [10.869, 8.067, 4.671], [7.764, 2.691, 4.67], [9.32, 5.38, 4.681], [7.764, 0.895, 5.266], [9.323, 3.577, 5.279], [10.875, 6.278, 5.287], [1.562, 0.901, 5.286], [3.101, 3.584, 5.295], [4.657, 6.275, 5.267], [4.655, 0.893, 5.295], [6.212, 3.586, 5.29], [7.76, 6.284, 5.279], [4.661, 6.269, 7.14], [7.759, 0.902, 7.14], [7.75, 6.283, 7.162], [9.317, 3.571, 7.162], [1.571, 0.907, 7.166], [10.875, 6.279, 7.179], [4.654, 0.89, 7.182], [3.098, 3.586, 7.182], [6.217, 3.59, 7.183], [9.301, 5.37, 7.72], [0.011, 0.006, 7.729], [7.774, 2.67, 7.781], [6.2, 5.397, 7.782], [4.648, 2.684, 7.788], [6.22, 0.018, 7.794], [3.125, 5.378, 7.794], [3.098, 0.001, 7.855], [1.55, 2.681, 7.855], [0.009, 0.002, 9.562], [9.309, 5.372, 9.577], [4.705, 2.717, 9.644], [7.755, 2.673, 9.672], [6.195, 5.376, 9.674], [10.917, 8.046, 9.682], [12.426, 5.429, 9.682], [7.743, 8.031, 9.75], [10.828, 2.685, 9.75], [10.838, 6.257, 10.107], [6.22, 3.588, 10.158], [9.284, 3.599, 10.272], [7.762, 6.237, 10.273], [4.702, 0.895, 10.283], [3.126, 3.622, 10.285], [7.818, 0.87, 10.29], [4.664, 6.331, 10.292], [1.512, 0.869, 10.422], [4.386, 0.982, 11.666], [3.032, 3.307, 11.67], [4.588, 6.927, 11.713], [8.293, 0.505, 11.713], [8.0, 5.719, 11.708], [8.96, 4.065, 11.708], [0.779, 0.445, 11.802], [10.374, 5.978, 12.122], [6.753, 3.893, 12.14], [2.627, 1.511, 12.484], [12.296, 7.1, 12.588], [5.948, 7.224, 13.084], [9.23, 1.53, 13.085], [8.264, 3.12, 13.226], [6.84, 5.587, 13.227], [4.785, 1.054, 13.338], [10.399, 7.565, 13.358], [3.312, 3.604, 13.343], [11.759, 5.208, 13.359], [8.2, 7.215, 13.384], [10.357, 3.484, 13.382], [4.55, 5.511, 13.483], [7.055, 1.176, 13.488], [5.475, 2.091, 14.711], [4.555, 3.684, 14.712], [1.05, 1.671, 14.693], [1.978, 0.062, 14.694], [8.929, 4.086, 14.769], [8.01, 5.681, 14.771], [13.792, 7.956, 14.776], [6.801, 3.92, 14.827], [11.53, 7.699, 14.875], [12.439, 6.124, 14.875], [10.272, 5.922, 14.912], [3.342, 1.917, 14.907], [5.935, 7.183, 16.199], [4.772, 1.127, 16.248], [8.258, 3.125, 16.224], [11.754, 5.13, 16.278], [9.196, 1.535, 16.198], [3.37, 3.555, 16.248], [6.843, 5.577, 16.226], [10.328, 7.602, 16.279], [8.077, 7.358, 16.243], [6.922, 1.309, 16.278], [10.417, 3.303, 16.237], [4.601, 5.327, 16.274], [13.803, 7.96, 17.682], [3.326, 1.911, 17.679], [6.82, 3.932, 17.666], [10.307, 5.943, 17.696], [1.975, 0.073, 17.672], [5.482, 2.099, 17.69], [8.968, 4.109, 17.674], [12.464, 6.128, 17.694], [1.058, 1.662, 17.669], [4.566, 3.687, 17.688], [8.05, 5.703, 17.676], [11.547, 7.72, 17.694], [5.917, 7.169, 19.13], [4.761, 1.112, 19.112], [8.26, 3.118, 19.1], [11.745, 5.14, 19.117], [9.178, 1.526, 19.126], [3.35, 3.553, 19.111], [6.837, 5.583, 19.101], [10.332, 7.591, 19.113], [8.071, 7.355, 19.145], [6.918, 1.294, 19.142], [10.412, 3.3, 19.14], [4.584, 5.329, 19.131]]}, "structure_relaxed_in_r2scan": {"lattice_angstrom": [[9.318, 0.0, 0.0], [4.659, 8.069, 0.0], [-3.462, -3.749, 35.889]], "species": ["Ru", "Ru", "Ru", "B", "B", "B", "B", "B", "B", "B", "B", "Ru", "Ru", "B", "B", "B", "B", "B", "B", "B", "B", "Ru", "Ru", "Ru", "Ru", "B", "Ru", "Ru", "B", "B", "B", "B", "B", "B", "Ru", "Al", "Al", "Al", "Al", "Al", "Al", "Al", "Al", "Al", "N", "N", "N", "N", "N", "N", "N", "N", "N", "Al", "Al", "Al", "Al", "Al", "Al", "Al", "Al", "Al", "N", "N", "N", "N", "N", "N", "N", "N", "N", "Al", "Al", "Al", "Al", "Al", "Al", "Al", "Al", "Al", "N", "N", "N", "N", "N", "N", "N", "N", "N", "Al", "Al", "Al", "Al", "Al", "Al", "Al", "Al", "Al", "N", "N", "N", "N", "N", "N", "N", "N", "N", "Al", "Al", "Al", "Al", "Al", "Al", "Al", "Al", "Al", "N", "N", "N", "N", "N", "N", "N", "N", "N", "Al", "Al", "Al", "Al", "Al", "Al", "Al", "Al", "Al", "N", "N", "N", "N", "N", "N", "N", "N", "N", "Al", "Al", "Al", "Al", "Al", "Al", "Al", "Al", "Al", "N", "N", "N", "N", "N", "N", "N", "N", "N", "Al", "Al", "Al", "Al", "Al", "Al", "Al", "Al", "Al", "N", "N", "N", "N", "N", "N", "N", "N", "N", "Al", "Al", "Al", "Al", "Al", "Al", "Al", "Al", "Al", "N", "N", "N", "N", "N", "N", "N", "N", "N", "B", "B", "B", "B", "B", "B", "B", "Ru", "Ru", "Ru", "B", "B", "B", "B", "B", "B", "B", "B", "B", "Ru", "Ru", "Ru", "Ru", "B", "B", "B", "B", "B", "B", "Ru", "Ru", "B", "B", "Ru", "Ru", "B", "B", "B", "B", "B", "B", "B", "B", "Ru", "Ru", "Ru", "Ru", "Ru", "Ru", "Ru", "Ru", "B", "B", "B", "B", "B", "B", "B", "B", "B", "B", "B", "B", "B", "B", "B", "B", "Ru", "Ru", "Ru", "Ru"], "cartesian_positions_angstrom": [[10.271, 7.674, -15.42], [6.771, 5.66, -15.421], [9.094, 1.623, -15.399], [10.337, 3.398, -15.328], [6.837, 1.38, -15.331], [12.417, 7.85, -15.33], [8.929, 5.83, -15.318], [7.999, 7.437, -15.324], [4.522, 5.419, -15.333], [1.942, 1.804, -15.298], [5.436, 3.825, -15.33], [3.281, 3.643, -15.382], [3.412, 0.995, -13.885], [11.686, 6.85, -13.888], [5.615, 1.254, -13.896], [8.246, 4.813, -13.875], [6.754, 7.37, -13.851], [1.234, 0.939, -13.808], [9.19, 3.229, -13.805], [3.292, 5.294, -13.892], [4.703, 2.826, -13.873], [10.39, 5.01, -13.846], [4.559, 7.07, -13.824], [6.879, 3.045, -13.826], [6.731, 5.635, -12.701], [10.556, 2.948, -12.626], [10.202, 7.636, -12.638], [8.871, 1.512, -12.647], [6.794, 1.3, -12.533], [12.337, 7.851, -12.532], [7.966, 7.397, -12.537], [4.519, 5.364, -12.514], [8.855, 5.84, -12.522], [5.387, 3.854, -12.53], [3.276, 3.67, -12.578], [10.856, 2.689, -10.392], [9.275, 0.065, -10.337], [7.806, 2.618, -10.338], [7.801, 8.046, -10.282], [9.305, 5.426, -10.275], [12.447, 5.324, -10.258], [4.628, 2.732, -10.264], [10.856, 8.054, -10.233], [6.278, 5.417, -10.239], [3.08, 3.567, -9.601], [1.576, 0.888, -9.748], [4.666, 6.305, -9.709], [9.316, 3.614, -9.728], [6.241, 3.574, -9.713], [4.648, 0.936, -9.662], [10.901, 6.236, -9.657], [7.734, 0.877, -9.589], [7.806, 6.31, -9.563], [1.56, 0.899, -7.811], [3.098, 3.579, -7.729], [9.321, 3.593, -7.802], [4.66, 6.288, -7.785], [6.225, 3.579, -7.788], [4.656, 0.912, -7.759], [10.883, 6.262, -7.756], [7.761, 0.894, -7.73], [7.783, 6.289, -7.709], [10.855, 2.68, -7.176], [3.122, 5.382, -7.161], [4.671, 2.699, -7.162], [6.21, 5.377, -7.185], [0.016, 0.004, -7.176], [7.775, 2.699, -7.173], [10.858, 8.06, -7.162], [3.104, 0.023, -7.157], [9.333, 5.37, -7.154], [0.008, 0.0, -5.277], [10.864, 2.685, -5.277], [12.431, 5.383, -5.268], [7.764, 8.08, -5.266], [4.666, 2.693, -5.269], [6.209, 5.377, -5.28], [10.866, 8.066, -5.268], [7.769, 2.696, -5.276], [9.325, 5.374, -5.265], [7.766, 0.897, -4.686], [9.319, 3.585, -4.672], [10.875, 6.275, -4.673], [1.552, 0.898, -4.672], [3.104, 3.585, -4.684], [4.664, 6.278, -4.676], [4.661, 0.9, -4.673], [6.216, 3.589, -4.676], [7.765, 6.277, -4.685], [7.765, 0.897, -2.781], [9.318, 3.586, -2.781], [10.871, 6.276, -2.781], [1.553, 0.897, -2.781], [3.106, 3.586, -2.781], [4.659, 6.276, -2.781], [4.659, 0.897, -2.781], [6.212, 3.586, -2.781], [7.765, 6.276, -2.781], [0.0, 0.0, -2.193], [10.871, 2.69, -2.193], [12.424, 5.38, -2.193], [7.765, 8.069, -2.193], [4.659, 2.69, -2.193], [6.212, 5.38, -2.193], [10.871, 8.069, -2.193], [7.765, 2.69, -2.193], [9.318, 5.38, -2.193], [0.0, 0.0, -0.294], [10.871, 2.69, -0.294], [12.424, 5.38, -0.294], [7.765, 8.069, -0.294], [4.659, 2.69, -0.294], [6.212, 5.38, -0.294], [10.871, 8.069, -0.294], [7.765, 2.69, -0.294], [9.318, 5.38, -0.294], [7.765, 0.897, 0.294], [9.318, 3.586, 0.294], [10.871, 6.276, 0.294], [1.553, 0.897, 0.294], [3.106, 3.586, 0.294], [4.659, 6.276, 0.294], [4.659, 0.897, 0.294], [6.212, 3.586, 0.294], [7.765, 6.276, 0.294], [7.765, 0.897, 2.193], [9.318, 3.586, 2.193], [10.871, 6.276, 2.193], [1.553, 0.897, 2.193], [3.106, 3.586, 2.193], [4.659, 6.276, 2.193], [4.659, 0.897, 2.193], [6.212, 3.586, 2.193], [7.765, 6.276, 2.193], [0.0, 0.0, 2.781], [10.871, 2.69, 2.781], [12.424, 5.38, 2.781], [7.765, 8.069, 2.781], [4.659, 2.69, 2.781], [6.212, 5.38, 2.781], [10.871, 8.069, 2.781], [7.765, 2.69, 2.781], [9.318, 5.38, 2.781], [0.005, 0.003, 4.676], [10.872, 2.691, 4.67], [12.419, 5.379, 4.676], [7.767, 8.07, 4.67], [4.66, 2.69, 4.688], [6.211, 5.378, 4.676], [10.868, 8.065, 4.676], [7.763, 2.69, 4.676], [9.319, 5.38, 4.69], [7.763, 0.894, 5.255], [9.322, 3.577, 5.271], [10.874, 6.278, 5.282], [1.565, 0.903, 5.278], [3.099, 3.585, 5.282], [4.656, 6.276, 5.255], [4.655, 0.891, 5.282], [6.215, 3.588, 5.284], [7.759, 6.285, 5.271], [4.663, 6.269, 7.139], [7.761, 0.904, 7.139], [7.746, 6.284, 7.168], [9.315, 3.566, 7.168], [1.577, 0.91, 7.17], [10.87, 6.276, 7.188], [4.655, 0.884, 7.18], [3.093, 3.589, 7.18], [6.223, 3.593, 7.194], [9.295, 5.366, 7.704], [0.014, 0.008, 7.699], [7.775, 2.667, 7.762], [6.197, 5.4, 7.762], [4.646, 2.682, 7.74], [6.223, 0.014, 7.771], [3.124, 5.382, 7.771], [3.1, 0.0, 7.838], [1.551, 2.685, 7.838], [0.023, 0.013, 9.547], [9.296, 5.367, 9.58], [4.707, 2.717, 9.603], [7.754, 2.672, 9.685], [6.191, 5.379, 9.685], [10.929, 8.044, 9.676], [12.431, 5.442, 9.676], [7.745, 8.03, 9.768], [10.828, 2.691, 9.768], [10.825, 6.249, 10.082], [6.216, 3.588, 10.098], [9.278, 3.598, 10.257], [7.756, 6.235, 10.257], [4.712, 0.91, 10.234], [3.144, 3.625, 10.234], [7.832, 0.864, 10.256], [4.665, 6.351, 10.255], [1.512, 0.873, 10.395], [4.445, 1.058, 11.638], [3.139, 3.32, 11.638], [4.576, 6.939, 11.698], [8.298, 0.492, 11.699], [7.996, 5.684, 11.703], [8.921, 4.082, 11.703], [0.806, 0.464, 11.814], [10.351, 5.975, 12.119], [6.722, 3.88, 12.147], [2.695, 1.554, 12.448], [12.252, 7.071, 12.489], [5.963, 7.24, 13.062], [9.253, 1.542, 13.062], [8.264, 3.118, 13.219], [6.833, 5.596, 13.219], [4.815, 1.055, 13.317], [10.422, 7.562, 13.381], [3.322, 3.64, 13.317], [11.761, 5.243, 13.38], [8.224, 7.206, 13.349], [10.354, 3.517, 13.349], [4.547, 5.529, 13.432], [7.064, 1.172, 13.435], [5.476, 2.107, 14.673], [4.565, 3.686, 14.672], [1.065, 1.692, 14.676], [2.0, 0.073, 14.676], [8.93, 4.091, 14.762], [8.009, 5.686, 14.762], [13.816, 7.974, 14.792], [6.813, 3.932, 14.826], [11.559, 7.715, 14.862], [12.462, 6.15, 14.861], [10.281, 5.934, 14.889], [3.342, 1.927, 14.859], [5.952, 7.2, 16.179], [4.792, 1.142, 16.216], [8.265, 3.142, 16.217], [11.759, 5.147, 16.262], [9.212, 1.552, 16.179], [3.386, 3.575, 16.215], [6.855, 5.585, 16.217], [10.339, 7.606, 16.263], [8.095, 7.37, 16.233], [6.939, 1.312, 16.261], [10.432, 3.322, 16.234], [4.607, 5.349, 16.255], [13.814, 7.974, 17.671], [3.334, 1.922, 17.652], [6.824, 3.941, 17.671], [10.313, 5.95, 17.686], [1.993, 0.085, 17.65], [5.493, 2.106, 17.668], [8.976, 4.115, 17.661], [12.474, 6.133, 17.684], [1.073, 1.681, 17.649], [4.572, 3.701, 17.665], [8.054, 5.716, 17.662], [11.551, 7.732, 17.685], [5.932, 7.183, 19.106], [4.769, 1.136, 19.104], [8.266, 3.142, 19.102], [11.758, 5.166, 19.128], [9.192, 1.54, 19.104], [3.369, 3.561, 19.102], [6.854, 5.584, 19.105], [10.35, 7.597, 19.12], [8.093, 7.365, 19.116], [6.931, 1.312, 19.132], [10.427, 3.324, 19.119], [4.601, 5.344, 19.119]]}}, {"contact_face": "(001)", "contact_strains_percent": [0.4, -6.2], "area_angstrom2": 25.1, "formula": "Al27B27N27Ru16", "electron_barrier_eV": 1.64, "hole_barrier_eV": 3.97, "interface_energy_J_per_m2": 2.42, "rough_electron_barrier_at_the_opposite_face_eV": 2.59, "k_mesh": [6, 6, 1], "largest_force_eV_per_angstrom": 0.031, "relaxation_settled": true, "thickest_mixed_layer_angstrom": 0.0, "contact_atoms": 43, "contact_atoms_over_3.6_angstrom_from_the_semiconductors": 34, "structure_from_the_learned_potential": {"lattice_angstrom": [[4.659, 2.69, 0.0], [-4.659, 2.69, 0.0], [-0.215, 0.113, 38.243]], "species": ["B", "B", "B", "B", "B", "B", "B", "B", "Ru", "Ru", "Ru", "Ru", "Al", "Al", "Al", "N", "N", "N", "Al", "Al", "Al", "N", "N", "N", "Al", "Al", "Al", "N", "N", "N", "Al", "Al", "Al", "N", "N", "N", "Al", "Al", "Al", "N", "N", "N", "Al", "Al", "Al", "N", "N", "N", "Al", "Al", "Al", "N", "N", "N", "Al", "Al", "Al", "N", "N", "N", "Al", "Al", "Al", "N", "N", "N", "B", "B", "B", "Ru", "Ru", "Ru", "Ru", "B", "B", "B", "B", "B", "B", "B", "B", "Ru", "Ru", "Ru", "Ru", "B", "B", "B", "B", "B", "B", "B", "B", "Ru", "Ru", "Ru", "Ru"], "cartesian_positions_angstrom": [[0.924, 2.018, -15.123], [1.823, 3.576, -15.126], [-1.373, 3.34, -15.118], [-0.47, 4.905, -15.12], [3.262, 3.345, -14.019], [-2.816, 3.576, -14.019], [-0.501, 2.187, -13.961], [0.963, 4.724, -13.959], [-0.94, 4.131, -13.188], [1.394, 2.783, -13.172], [-1.001, 1.353, -12.126], [-3.221, 2.885, -12.126], [1.501, 2.719, -10.449], [-0.031, 5.338, -10.15], [-1.531, 2.738, -10.148], [1.541, 0.925, -9.69], [3.075, 3.582, -9.693], [0.022, 3.574, -9.597], [1.55, 0.91, -7.751], [3.093, 3.582, -7.753], [0.016, 3.577, -7.712], [-1.561, 2.686, -7.19], [-0.002, 0.008, -7.19], [1.564, 2.684, -7.16], [-1.556, 2.688, -5.268], [0.0, 0.004, -5.267], [1.559, 2.687, -5.253], [1.553, 0.893, -4.686], [-1.55, 0.898, -4.686], [-0.001, 3.587, -4.695], [1.553, 0.897, -2.781], [-1.553, 0.897, -2.781], [0.0, 3.586, -2.781], [-1.553, 2.69, -2.193], [0.0, 0.0, -2.193], [1.553, 2.69, -2.193], [-1.553, 2.69, -0.294], [0.0, 0.0, -0.294], [1.553, 2.69, -0.294], [1.553, 0.897, 0.294], [-1.553, 0.897, 0.294], [0.0, 3.586, 0.294], [1.553, 0.897, 2.193], [-1.553, 0.897, 2.193], [0.0, 3.586, 2.193], [-1.553, 2.69, 2.781], [0.0, 0.0, 2.781], [1.553, 2.69, 2.781], [-1.549, 2.692, 4.662], [0.001, -0.003, 4.662], [1.551, 2.692, 4.666], [1.553, 0.894, 5.278], [-1.55, 0.897, 5.278], [-0.002, 3.588, 5.304], [-3.105, 3.584, 7.149], [-1.55, 0.897, 7.149], [-0.004, 3.59, 7.188], [1.569, 2.68, 7.782], [-1.571, 2.676, 7.808], [0.003, 0.023, 7.81], [1.563, 2.684, 9.64], [-1.589, 2.673, 9.682], [-0.003, 0.041, 9.685], [-0.003, 3.587, 10.091], [1.555, 0.899, 10.344], [3.104, 3.584, 10.345], [0.019, 3.575, 11.514], [1.795, 1.283, 11.768], [2.889, 3.185, 11.77], [-1.161, 4.255, 12.954], [1.192, 2.894, 12.959], [-1.18, 1.518, 14.132], [-3.465, 2.939, 14.133], [-1.582, 3.465, 14.953], [3.967, 2.317, 14.954], [1.597, 3.684, 14.955], [0.707, 2.143, 14.956], [0.73, 4.826, 16.078], [3.05, 3.465, 16.073], [-0.716, 2.324, 16.078], [1.624, 0.996, 16.074], [1.169, 2.904, 16.96], [-1.156, 4.247, 16.958], [-1.156, 1.551, 18.178], [-3.481, 2.904, 18.178], [1.618, 3.673, 19.034], [3.95, 2.326, 19.034], [0.727, 2.13, 19.035], [-1.599, 3.474, 19.035], [0.73, 4.822, 20.162], [3.058, 3.472, 20.164], [-0.712, 2.324, 20.163], [1.621, 0.983, 20.164], [1.172, 2.903, 21.019], [-1.153, 4.245, 21.023], [-1.157, 1.548, 22.241], [-3.478, 2.909, 22.241]]}, "structure_relaxed_in_r2scan": {"lattice_angstrom": [[4.659, 2.69, 0.0], [-4.659, 2.69, 0.0], [-0.21, 0.114, 38.262]], "species": ["B", "B", "B", "B", "B", "B", "B", "B", "Ru", "Ru", "Ru", "Ru", "Al", "Al", "Al", "N", "N", "N", "Al", "Al", "Al", "N", "N", "N", "Al", "Al", "Al", "N", "N", "N", "Al", "Al", "Al", "N", "N", "N", "Al", "Al", "Al", "N", "N", "N", "Al", "Al", "Al", "N", "N", "N", "Al", "Al", "Al", "N", "N", "N", "Al", "Al", "Al", "N", "N", "N", "Al", "Al", "Al", "N", "N", "N", "B", "B", "B", "Ru", "Ru", "Ru", "Ru", "B", "B", "B", "B", "B", "B", "B", "B", "Ru", "Ru", "Ru", "Ru", "B", "B", "B", "B", "B", "B", "B", "B", "Ru", "Ru", "Ru", "Ru"], "cartesian_positions_angstrom": [[0.918, 2.01, -15.137], [1.827, 3.58, -15.137], [-1.38, 3.336, -15.126], [-0.47, 4.906, -15.127], [3.261, 3.359, -14.028], [-2.831, 3.567, -14.026], [-0.5, 2.192, -13.961], [0.958, 4.718, -13.959], [-0.956, 4.14, -13.211], [1.407, 2.775, -13.184], [-1.025, 1.352, -12.124], [-3.235, 2.904, -12.118], [1.491, 2.727, -10.503], [-0.041, 5.332, -10.173], [-1.531, 2.75, -10.173], [1.54, 0.924, -9.695], [3.077, 3.584, -9.695], [0.017, 3.577, -9.593], [1.551, 0.909, -7.784], [3.095, 3.583, -7.784], [0.017, 3.577, -7.731], [-1.561, 2.686, -7.177], [-0.0, 0.01, -7.177], [1.566, 2.683, -7.156], [-1.557, 2.687, -5.276], [0.0, 0.005, -5.276], [1.559, 2.686, -5.266], [1.553, 0.895, -4.674], [-1.551, 0.898, -4.674], [-0.0, 3.587, -4.684], [1.553, 0.897, -2.781], [-1.553, 0.897, -2.781], [0.0, 3.586, -2.781], [-1.553, 2.69, -2.193], [0.0, 0.0, -2.193], [1.553, 2.69, -2.193], [-1.553, 2.69, -0.294], [0.0, 0.0, -0.294], [1.553, 2.69, -0.294], [1.553, 0.897, 0.294], [-1.553, 0.897, 0.294], [0.0, 3.586, 0.294], [1.553, 0.897, 2.193], [-1.553, 0.897, 2.193], [0.0, 3.586, 2.193], [-1.553, 2.69, 2.781], [0.0, 0.0, 2.781], [1.553, 2.69, 2.781], [-1.55, 2.691, 4.676], [0.0, -0.004, 4.676], [1.55, 2.692, 4.68], [1.554, 0.894, 5.264], [-1.551, 0.897, 5.264], [-0.002, 3.588, 5.292], [-3.104, 3.583, 7.154], [-1.55, 0.896, 7.153], [-0.005, 3.589, 7.204], [1.57, 2.679, 7.749], [-1.573, 2.673, 7.776], [0.004, 0.025, 7.776], [1.55, 2.691, 9.64], [-1.598, 2.672, 9.683], [-0.008, 0.047, 9.682], [-0.016, 3.595, 10.037], [1.55, 0.91, 10.296], [3.093, 3.581, 10.297], [0.01, 3.579, 11.491], [1.841, 1.354, 11.714], [2.855, 3.105, 11.716], [-1.146, 4.245, 12.963], [1.182, 2.9, 12.958], [-1.185, 1.504, 14.145], [-3.457, 2.958, 14.147], [-1.563, 3.478, 14.972], [3.965, 2.295, 14.974], [1.581, 3.672, 14.968], [0.712, 2.167, 14.968], [0.732, 4.828, 16.087], [3.044, 3.454, 16.086], [-0.713, 2.324, 16.087], [1.633, 1.007, 16.086], [1.17, 2.906, 16.993], [-1.153, 4.246, 16.996], [-1.157, 1.553, 18.178], [-3.481, 2.907, 18.178], [1.622, 3.677, 19.053], [3.953, 2.331, 19.054], [0.726, 2.129, 19.053], [-1.601, 3.472, 19.054], [0.728, 4.822, 20.168], [3.056, 3.473, 20.172], [-0.708, 2.328, 20.169], [1.622, 0.987, 20.172], [1.172, 2.905, 21.038], [-1.154, 4.247, 21.042], [-1.151, 1.549, 22.234], [-3.475, 2.904, 22.234]]}}], "notes_on_the_results": {"notes": ["the search could add or remove atoms at the chemical potentials given, as if from a reservoir, and the interface energy includes what that gained; had the two crystals been their only source, with pure elements left over, the same cells would give 2.82 J/m², or less if those elements reacted in turn"]}, "run_times": ["structure search with the learned potential PET-MAD, 4 runs (97 to 268 atoms): 649 to 1,395 s each on 16 vCPUs (AMD EPYC).", "r²SCAN relaxation in our DFT code, 2 runs (97 to 268 atoms): 280 to 742 s each on 16 vCPUs (Intel Xeon).", "r²SCAN single point in our DFT code (268 atoms): 2,233 s on 16 vCPUs (Intel Xeon).", "r²SCAN single point in our DFT code (97 atoms): 168 s on 16 vCPUs (Intel Xeon)."]}